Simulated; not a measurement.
{"title": "Pd dissolved in hexagonal MoC", "series": ["Guests in hexagonal MoC, between the sites", "Guests in hexagonal MoC, on the C site", "Guests in hexagonal MoC, on the Mo site", "Pd in conducting carbides, between the sites", "Pd in conducting carbides, on a metal's site", "Pd in conducting carbides, on a non-metal's site"], "method": "Plane-wave PAW DFT in our DFT code, in a neutral periodic cell of the ideal crystal, of fixed size, at 0 K, with no zero-point energy or spin–orbit coupling. The learned potential PET-OMat-S 1.0 proposed starting structures, and gives none of the values. r²SCAN relaxed them with quicker settings: a 2×2×2 k-mesh, a smearing of 0.2 eV, coarser grids, larger cores for a host's late metals, and plane waves that fade out around 390 eV. r²SCAN's energies are single points at those structures, on a 6×6×6 mesh (interpolated from a coarser one) with that cutoff at 450 eV and a search for lower electronic and magnetic states, and are extrapolated from a smearing of 0.1 eV to none. PBEsol, RPBE and optB86b-vdW gave single points on the coarse mesh, with spin only where r²SCAN has moments and with those structures stretched to each one's own lattice, and take r²SCAN's correction for the mesh.", "definitions": "A solution energy is that of putting one guest atom in the crystal, and is positive where that costs energy. The guest comes from face-centred cubic Pd. A removed host atom goes to a reservoir at either of two limits. Each is where the host meets that pure element (body-centred cubic Mo; diamond) or, if that comes first, where the other element's vacancies cost nothing. Each method has its own limits, which are named as in r²SCAN. These are outer bounds, which ignore antisites, the host's other compounds and any that the guest would form. A relaxation volume is by how much the defect would swell the crystal at a fixed shape (which the bulk modulus also assumes), from the cell's pressure. The strain energy is roughly what that swelling would take off the solution energy, and hasn't been taken off. A route's highest saddle includes the making of any vacancy, and so is its activation energy in equilibrium, along its easiest direction. Routes and sites that aren't listed aren't compared, and may be lower.", "known_errors": "These solution energies haven't been checked against measurements. Interstitials' barriers in compounds haven't been checked against measurements. In compounds, activation energies were on average 51% off the measured ones, and 9 of 10 were too high. That misses our mark for the values. In tests, a final mesh 1.6 times as dense moved 9 solution energies by 0.03 eV on average (0.9% of their size, and 0.06 eV at most). Cells of twice the size moved 15 solution energies by 0.05 eV on average (1.4% of their size, and 0.19 eV at most). VASP in our DFT code's place moved 9 solution energies by 0.01 eV on average (0.3% of their size, and 0.03 eV at most).", "doubts": ["Some of these results are doubtful; see the notes after them."], "host": {"name": "hexagonal MoC", "structure": "WC type", "space_group": "P-6m2 (187)", "r²SCAN lattice constants, Å": [2.912, 2.912, 2.817], "r²SCAN bulk modulus, GPa": 365, "supercell": "128 sites, at least 11.27 Å from their images", "formation energy, eV per atom": {"r²SCAN": -0.21, "PBEsol": -0.23, "RPBE": -0.18, "optB86b-vdW": -0.23}, "r²SCAN mean Bader charges, e": {"Mo": 1.34, "C": -1.34}, "r²SCAN chemical potentials, in eV from the pure elements'": {"Mo-rich": {"Mo": 0.0, "C": -0.43}, "C-rich": {"Mo": -0.43, "C": 0.0}}}, "sites": {"on the Mo site": {"solution energy, eV": {"against pure Mo": {"r²SCAN": 3.3, "PBEsol": 3.13, "RPBE": 3.13, "optB86b-vdW": 3.17}, "Mo-rich": {"r²SCAN": 3.3, "PBEsol": 3.13, "RPBE": 3.13, "optB86b-vdW": 3.17}, "C-rich": {"r²SCAN": 2.87, "PBEsol": 2.68, "RPBE": 2.76, "optB86b-vdW": 2.72}}, "agreement": "r²SCAN, PBEsol, RPBE and optB86b-vdW put its value against pure Mo from 3.13 to 3.30 eV, a spread of 5% of r²SCAN's value.", "in r²SCAN": {"guest's nearest atoms' distances, Å": {"C": [2.28, 2.28, 2.29, 2.29, 2.29, 2.29], "Mo": [2.8, 2.8, 2.91, 2.91, 2.91, 2.91, 2.91, 2.91]}, "guest's Bader charge, e": 0.21, "guest's Bader volume, Å³": 13.3, "guest's moment, μB": 0.0, "relaxation volume, Å³": 0.9, "those distances in the perfect crystal, Å": {"C": [2.19, 2.19, 2.19, 2.19, 2.19, 2.19], "Mo": [2.82, 2.82]}, "guest's distance from the site, Å": 0.0, "largest move of a host atom, Å": 0.1, "strain energy of the fixed cell, eV": 0.0, "atoms around the guest (x y z from it, Å)": "C 0.00 1.77 -1.44; C 0.00 1.77 1.44; C 1.54 -0.89 -1.44; C -1.54 -0.89 -1.44; C -1.54 -0.89 1.44; C 1.54 -0.89 1.44; Mo 0.00 0.00 -2.80; Mo 0.00 0.00 2.80; Mo 1.45 2.52 0.00; Mo -1.45 2.53 0.00; Mo 2.91 -0.01 0.00; Mo -2.91 -0.01 0.00; Mo 1.47 -2.52 0.00; Mo -1.47 -2.52 0.00"}}, "on the C site": {"solution energy, eV": {"against pure C": {"r²SCAN": 6.9, "PBEsol": 6.92, "RPBE": 6.72, "optB86b-vdW": 6.79}, "Mo-rich": {"r²SCAN": 6.47, "PBEsol": 6.47, "RPBE": 6.35, "optB86b-vdW": 6.34}, "C-rich": {"r²SCAN": 6.9, "PBEsol": 6.92, "RPBE": 6.72, "optB86b-vdW": 6.79}}, "agreement": "r²SCAN, PBEsol, RPBE and optB86b-vdW put its value against pure C from 6.72 to 6.92 eV, a spread of 3% of r²SCAN's value.", "in r²SCAN": {"guest's nearest atoms' distances, Å": {"Mo": [2.38, 2.38, 2.38, 2.38, 2.38, 2.38], "C": [2.8, 2.81, 2.94, 2.94, 2.94, 2.94, 2.94, 2.94]}, "guest's Bader charge, e": -0.54, "guest's Bader volume, Å³": 13.6, "guest's moment, μB": 0.0, "relaxation volume, Å³": 14.1, "those distances in the perfect crystal, Å": {"Mo": [2.19, 2.19, 2.19, 2.19, 2.19, 2.19], "C": [2.82, 2.82]}, "guest's distance from the site, Å": 0.01, "largest move of a host atom, Å": 0.2, "strain energy of the fixed cell, eV": 0.17, "atoms around the guest (x y z from it, Å)": "Mo -1.60 0.93 -1.51; Mo 0.00 -1.84 -1.51; Mo 1.60 0.93 -1.51; Mo 0.00 -1.84 1.52; Mo -1.59 0.92 1.52; Mo 1.59 0.92 1.52; C 0.00 0.00 -2.80; C 0.00 0.00 2.81; C -1.44 -2.56 0.01; C 1.44 -2.56 0.01; C -2.94 0.03 0.01; C 2.94 0.03 0.01; C -1.49 2.53 0.01; C 1.49 2.53 0.01"}}, "added, as an interstitial": {"solution energy, eV": {"r²SCAN": 9.56, "PBEsol": 9.31, "RPBE": 9.25, "optB86b-vdW": 9.33}, "agreement": "r²SCAN, PBEsol, RPBE and optB86b-vdW put it from 9.25 to 9.56 eV, a spread of 3% of r²SCAN's value.", "in r²SCAN": {"form": "The guest is on a site of C, 0.23 Å from its centre. An atom of C (2.0 Å from the guest) lies off the sites, 1.55 Å from an atom of C.", "guest's nearest atoms' distances, Å": {"C": [2.01], "Mo": [2.34, 2.34, 2.4, 2.4, 2.48, 2.48]}, "guest's Bader charge, e": -0.42, "guest's Bader volume, Å³": 12.7, "guest's moment, μB": 0.0, "relaxation volume, Å³": 18.9, "atoms around the guest (x y z from it, Å)": "C 1.80 -0.90 0.00; Mo -1.41 1.06 -1.53; Mo -1.41 1.06 1.53; Mo 0.25 -1.80 1.56; Mo 0.25 -1.80 -1.56; Mo 1.72 0.97 1.51; Mo 1.72 0.97 -1.51; C -2.71 0.12 0.00; C -1.19 -2.50 0.00; C 0.20 0.08 2.83; C 0.20 0.08 -2.83; C -1.29 2.64 0.00; C 1.76 -2.45 0.00; C 1.68 2.58 0.00; C 3.08 -0.01 0.00; Mo -2.67 -1.61 1.41; Mo -2.67 -1.61 -1.41", "strain energy of the fixed cell, eV": 0.31}}}, "compared": {"Mo-rich": {"lowest of these sites": {"r²SCAN": "Mo site", "PBEsol": "Mo site", "RPBE": "Mo site", "optB86b-vdW": "Mo site"}, "each route's highest saddle over the guest on its lowest site, eV": {"as an interstitial": {"r²SCAN": 7.97, "PBEsol": 7.9, "RPBE": 7.72, "optB86b-vdW": 7.82}, "by Mo vacancies": {"r²SCAN": 8.37, "PBEsol": 8.95, "RPBE": 7.98, "optB86b-vdW": 8.66}, "by C vacancies": {"r²SCAN": 7.04, "PBEsol": 7.1, "RPBE": 6.67, "optB86b-vdW": 6.92}}, "lowest of these routes": {"r²SCAN": "by C vacancies", "PBEsol": "by C vacancies", "RPBE": "by C vacancies", "optB86b-vdW": "by C vacancies"}}, "C-rich": {"lowest of these sites": {"r²SCAN": "Mo site", "PBEsol": "Mo site", "RPBE": "Mo site", "optB86b-vdW": "Mo site"}, "each route's highest saddle over the guest on its lowest site, eV": {"as an interstitial": {"r²SCAN": 8.4, "PBEsol": 8.35, "RPBE": 8.09, "optB86b-vdW": 8.27}, "by Mo vacancies": {"r²SCAN": 7.95, "PBEsol": 8.5, "RPBE": 7.62, "optB86b-vdW": 8.21}, "by C vacancies": {"r²SCAN": 8.33, "PBEsol": 8.45, "RPBE": 7.78, "optB86b-vdW": 8.27}}, "lowest of these routes": {"r²SCAN": "by Mo vacancies", "PBEsol": "as an interstitial", "RPBE": "by Mo vacancies", "optB86b-vdW": "by Mo vacancies"}}}, "notes_on_the_results": {"doubts": ["The route by C vacancies has doubts, which its own record lists."]}, "run_times": ["r²SCAN relaxation of the perfect supercell, in our DFT code (128 atoms): 54 s on 16 vCPUs (AMD EPYC).", "r²SCAN single points at the full cutoff, on the fine mesh with a search for lower electronic states, and on the coarse mesh, in our DFT code (128 atoms): 450 s on 16 vCPUs (AMD EPYC).", "single points in PBEsol, RPBE, optB86b-vdW, in our DFT code (128 atoms): 96 s on 8 vCPUs (AMD EPYC).", "relaxations of a reference crystal or molecule in each functional, in our DFT code, 8 runs (1 to 8 atoms): 5 to 15 s each on 8 vCPUs (AMD EPYC, Intel Xeon).", "a search for single sites' forms with the learned potential PET-OMat-S 1.0, which only proposes structures, 2 runs (128 atoms): 66 to 69 s each on 4 vCPUs (AMD EPYC).", "r²SCAN relaxations of one site, in our DFT code, 2 runs (128 atoms): 93 to 120 s each on 8 vCPUs (AMD EPYC 9755).", "r²SCAN single points at the full cutoff, on the fine mesh with a search for lower electronic states, and on the coarse mesh, in our DFT code, 7 runs (128 to 129 atoms): 29 to 40 s each on one H100.", "single points in PBEsol, RPBE, optB86b-vdW, in our DFT code, 3 runs (128 to 129 atoms): 12 to 49 s each on one H100.", "a search for forms and paths with the learned potential PET-OMat-S 1.0, which only proposes structures (129 atoms): 2,494 s on 8 vCPUs (Intel Xeon).", "a stretch of the search for the lowest path, which is many r²SCAN relaxations and elastic bands, in our DFT code (129 atoms): 434 s on one H100."]}